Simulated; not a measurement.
{"formula": "NbVGa2", "space_group": "P4/mmm", "property": "relaxed structure and formation energy", "method": {"name": "r²SCAN", "program": "dft", "known_error": "On magnetic metals in our tests, it missed measured formation enthalpies by 0.08 eV per atom and volumes by 2% on average. Its competing phases and elements may have used any of our builds. Put on one zero, their energies agreed within 0.13 meV per atom in nine of ten, but about one magnetic run in fifty ended in another state."}, "notes": ["A learned potential took the relaxation's first steps, and DFT finished it. No distortion of lower symmetry was looked for, except any that an order of spins or orbitals brings, so the crystal may be unstable against one.", "The hull is built from a list of measured and predicted phases of these elements, in the same method. Most of those were relaxed by a learned potential and then loosely by DFT, which in a few left the potential's cell as it was.", "In our tests the cohesive energies of 22 transition metals missed by 0.4 eV per atom on average, and a compound carries its elements' errors in proportion.", "The states at the Fermi level are averaged over about 0.1 eV.", "The formation energy is relative to bcc Nb, bcc V and α-Ga.", "Our list of phases has no other structure of this formula, so none was compared.", "r²SCAN can give a metal moments that are too large, or that the real one lacks, and can choose the wrong order."], "structure": {"cell": {"a": 3.876, "c": 4.052}, "sites": [["Nb", "1a", 0, 0, 0], ["V", "1c", 0.5, 0.5, 0], ["Ga", "2e", 0, 0.5, 0.5]], "relaxed_in": "r²SCAN", "before_relaxation": {"source": "a calculated one from the Alexandria database", "space_group": "P4/mmm", "cell": {"a": 3.877, "c": 4.092}, "sites": [["Nb", "1a", 0, 0, 0], ["V", "1c", 0.5, 0.5, 0], ["Ga", "2e", 0, 0.5, 0.5]]}}, "values": {"formation_energy_eV_per_atom": -0.291, "energy_above_hull_meV_per_atom": 73, "cohesive_energy_eV_per_atom": 4.49, "band_gap_eV": 0.0, "states_at_fermi_level_per_eV_per_atom": 0.42, "unenhanced_sommerfeld_coefficient_mJ_per_K2_per_mol_of_atoms": 0.99, "density_g_per_cm3": 7.73, "volume_Å3_per_atom": 15.22, "magnetic_order": "antiferromagnetic", "kind_of_order_is_decided_in_this_method": true, "net_moment_μB_per_formula_unit": 0.0, "dimensions_of_bonding": 3, "is_polar": false, "nearest_neighbours_Å": {"Ga–Ga": 2.74, "Nb–V": 2.74}, "neighbours": {"Nb": "4 V at 2.74 Å and 8 Ga at 2.80 Å [cuboctahedron]", "V": "4 Nb at 2.74 Å and 8 Ga at 2.80 Å [cuboctahedron]", "Ga": "4 Ga at 2.74 Å, 4 Nb at 2.80 Å and 4 V at 2.80 Å [cuboctahedron]"}, "shortest_distances_of_other_pairs_Å": {"Nb–Nb": 3.88, "V–V": 3.88}, "lowest_mixture_of_other_formulas": [{"formula": "Nb3Ga2", "space_group": "P4/mbm", "share_of_atoms": 0.417, "formation_energy_eV_per_atom": -0.449, "structure_is_from": "the Materials Project"}, {"formula": "VGa", "space_group": "P4/mmm", "share_of_atoms": 0.389, "formation_energy_eV_per_atom": -0.301, "structure_is_by_analogy": true}, {"formula": "V2Ga5", "space_group": "P4/mbm", "share_of_atoms": 0.194, "formation_energy_eV_per_atom": -0.305, "structure_is_from": "the Materials Project"}], "energy_above_that_mixture_meV_per_atom": 73}, "run_times": {"relaxation_and_ground_state": ["The learned potential PET-OMat, first guess at the structure, which DFT may not use (4 atoms): 11 s on 4 vCPUs (Intel Xeon).", "r²SCAN single point, 14 runs: from 5 s (4 atoms, 500 k-points, light settings) to 29 s (8 atoms, 700 k-points, spin-polarised) on 4 vCPUs, summing to 2.6 min.", "r²SCAN relaxation (4 atoms, 588 k-points, 5 steps): 10 s on 4 vCPUs (Intel Xeon).", "r²SCAN relaxation, 5 runs: from 10 s (4 atoms, 3,528 k-points, 5 steps) to 15 s (4 atoms, 3,528 k-points, spin-polarised, 5 steps) on 16 vCPUs, summing to 58 s.", "r²SCAN single point (8 atoms, 250 k-points, spin-polarised, light settings): 38 s on 4 vCPUs (AMD EPYC).", "r²SCAN single point with band energies (8 atoms, 700 k-points, bands at 181 k-points, spin-polarised): 12 s on 16 vCPUs (AMD EPYC).", "Together these used 33 vCPU-minutes."]}}